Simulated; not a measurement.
{"material": "Y3Rh3Ga8", "space_group": "Immm (71)", "method": "Plane-wave PAW DFT in our DFT code, on a perfect, fully ordered crystal, which may really be disordered, or stable only at another pressure or temperature. The main method, r²SCAN, relaxed it at 0 K within its space group, and searched its primitive cell for a lower electronic or magnetic state. Its Fermi surface is in r²SCAN, PBEsol, LAK (the meta-GGA of Lebeda, Aschebrock and Kümmel), HSE06 and r²SCAN with spin–orbit coupling, all from that structure and any moments, with no further search. Spin–orbit coupling is left out unless it's named. The interpolated bands were cut into sheets at a row of energies, for a thermal mean at 295 K, and Chambers's formula was summed over the electrons' semiclassical orbits on them, without magnetic breakdown. Except in any section on phonons, the scattering isn't calculated. Every state is assumed to have either the same mean free path λ or the same relaxation time, whose size then cancels from the weak-field Hall coefficient. In r²SCAN, PBEsol, LAK, HSE06 and r²SCAN with spin–orbit coupling the sheets are the program's coarser ones, since the run with the usual ones failed. The Hall tensors for assumed scattering in r²SCAN, PBEsol, LAK, HSE06 and r²SCAN with spin–orbit coupling, at 295 K, and any bands' parts of them, come instead from further runs, in which our own code summed the weak-field limit of Chambers's formula over the sheets' triangles, with no orbits. Those sheets were cut at the usual accuracy, though in PBEsol, LAK, HSE06 and r²SCAN with spin–orbit coupling without the program's optional refinement.", "definitions": "The Hall tensor R is that of E = (R B) × J, and is negative for electrons. Its mean is a third of its trace. The Hall density is 1/|eR|, from that mean, and counts the carriers only for a single round pocket. ρλ is the resistivity times an equal path, and its mean is that of the mean conductivity. The Hall mobility is the size of the mean R over the mean resistivity, so in an anisotropic metal it mixes directions. It's left out where the anisotropy is extreme, or puts it above the mobility for every choice of axes. The ballistic conductance is per area of the named plane. x lies along a, y in the plane of a and b, and z at right angles to both.", "tests": "Our tests, as shares of a Hall tensor's largest component (or of 0.5e-10 m³/C, if that is more), for assumed scattering: in the main method, finer meshes and sheets moved about 4,000 metals' tensors at 0 K by a median 0.3%, about one in 100 by over 10%, and the worst by 56%. Our own sum over the triangles stands in for the orbits where the usual sheets failed, where ρλ differs over tenfold between directions, or where the tensors at 0 and 295 K lie very far apart. In PBEsol, VASP with BoltzTraP2 repeated 131 cells of up to 8 atoms within a median 2.5% for equal paths and 5% for equal times, though a tenth were over about 20% off, and the worst 73%. The finer settings moved the mean transverse magnetoresistance at 100 T nm by a median 0.3% of itself and up to 20%, where it's over 0.001%. HSE06's k-mesh is twice as coarse as the others', and neither it nor the phonons' meshes were tested.", "lab_check": "Our Hall coefficients missed their lab check, which was fixed beforehand for equal paths. In 15 nonmagnetic compounds at room temperature, two of them silicides and none an aluminide, the main method's differed from the measured ones by a median 59%, with one sign wrong, and 5 of 14 elements' signs were wrong too. For equal times the compounds' differed by 57%, with no sign wrong. With the phonons' own scattering they differed by 39%, with no sign wrong, in the 14 that gave a value. Most of the measurements are of films or were read off figures, and three doubtful ones were left out. Other studies of three of our worst misses, which we looked for only afterwards, differ from those used by up to tenfold and lie nearer to ours, so these figures may overstate our errors up to twofold.", "doubts": ["Some of these results are doubtful; see the notes after them."], "with_the_phonons'_scattering": "Its phonons weren't calculated, so its stability is unchecked too.", "Hall_coefficient_at_295_K_for_assumed_scattering_1e-10_m3_C": {"r²SCAN": {"equal_mean_free_paths": {"field along a": -3.49, "field along b": 2.89, "field along c": 2.58, "mean": 0.661}, "equal_relaxation_times": {"field along a": -6.72, "field along b": -1.06, "field along c": 0.574, "mean": -2.4}}, "PBEsol": {"equal_mean_free_paths": {"field along a": -3.92, "field along b": 3.12, "field along c": 2.98, "mean": 0.725}, "equal_relaxation_times": {"field along a": -6.4, "field along b": -0.9, "field along c": 0.023, "mean": -2.43}}, "LAK": {"equal_mean_free_paths": {"field along a": -3.68, "field along b": 2.43, "field along c": 2.44, "mean": 0.398}, "equal_relaxation_times": {"field along a": -8.04, "field along b": -0.645, "field along c": 0.183, "mean": -2.83}}, "HSE06": {"equal_mean_free_paths": {"field along a": -3.96, "field along b": 2.43, "field along c": 1.82, "mean": 0.096}, "equal_relaxation_times": {"field along a": -8.51, "field along b": -0.348, "field along c": 0.061, "mean": -2.93}}, "r²SCAN with spin–orbit coupling": {"equal_mean_free_paths": {"field along a": -2.99, "field along b": 2.27, "field along c": 2.81, "mean": 0.7}, "equal_relaxation_times": {"field along a": -6.17, "field along b": -1.47, "field along c": 0.386, "mean": -2.42}}}, "its_mean_for_equal_paths": {"sign": "All 5 methods with a value have it positive, though they share that assumption.", "range_across_methods_1e-10_m3_C": 0.629, "as_percent_of_their_mean_size": 120.0, "equal_times_give_the_opposite_sign_in": ["r²SCAN", "PBEsol", "LAK", "HSE06", "r²SCAN with spin–orbit coupling"]}, "by_band_in_r²SCAN_for_equal_paths": {"about": "The bands near the Fermi level, upwards in energy, but for those with next to no part. Two that a screw axis sticks together on a face of the zone count as one.", "bands": [{"percent_of_the_conductivity": 1.0, "part_of_the_mean_Hall_coefficient_1e-10_m3_C": 0.63}, {"percent_of_the_conductivity": 21.8, "part_of_the_mean_Hall_coefficient_1e-10_m3_C": 2.84}, {"percent_of_the_conductivity": 38.5, "part_of_the_mean_Hall_coefficient_1e-10_m3_C": -0.461}, {"percent_of_the_conductivity": 33.0, "part_of_the_mean_Hall_coefficient_1e-10_m3_C": -0.289}, {"percent_of_the_conductivity": 5.7, "part_of_the_mean_Hall_coefficient_1e-10_m3_C": -2.06}]}, "magnetoresistance": {"about": "The rise of the resistivity in a field, in % and to no finer than 0.001, for equal paths. It depends only on the field times the path. A mean is over fields and currents along x, y and z. These values have no lab check.", "transverse_mean": {"r²SCAN": {"100 T nm": 4.2, "1000 T nm": 88.0}, "PBEsol": {"100 T nm": 4.4, "1000 T nm": 88.0}, "LAK": {"100 T nm": 4.2, "1000 T nm": 90.0}, "HSE06": {"100 T nm": 4.1, "1000 T nm": 93.0}, "r²SCAN with spin–orbit coupling": {"100 T nm": 3.7, "1000 T nm": 86.0}}, "longitudinal_mean": {"r²SCAN": {"100 T nm": 2.1, "1000 T nm": 28.0}, "PBEsol": {"100 T nm": 2.3, "1000 T nm": 28.0}, "LAK": {"100 T nm": 2.1, "1000 T nm": 28.0}, "HSE06": {"100 T nm": 2.0, "1000 T nm": 28.0}, "r²SCAN with spin–orbit coupling": {"100 T nm": 1.7, "1000 T nm": 26.0}}, "in_r²SCAN_at_100_T_nm": {"field along x": {"current along x": 1.3, "current along y": 4.0, "current along z": 5.1}, "field along y": {"current along x": 2.2, "current along y": 1.9, "current along z": 4.9}, "field along z": {"current along x": 2.8, "current along y": 6.2, "current along z": 3.2}}}, "Fermi_surface": {"r²SCAN": {"rho_lambda_1e-16_ohm_m2": {"along a": 18.9, "along b": 16.3, "along c": 30.7, "mean": 20.4}, "mean_speed_1e5_m_s": 4.0, "ballistic_conductance_1e15_S_m2": {"(001)": 0.269, "(100)": 0.382, "(010)": 0.423, "(110)": 0.39, "(101)": 0.38, "(011)": 0.382, "(111)": 0.381}}, "PBEsol": {"rho_lambda_1e-16_ohm_m2": {"along a": 18.6, "along b": 16.9, "along c": 28.7, "mean": 20.3}, "mean_speed_1e5_m_s": 3.71, "ballistic_conductance_1e15_S_m2": {"(001)": 0.282, "(100)": 0.385, "(010)": 0.413, "(110)": 0.392, "(101)": 0.384, "(011)": 0.38, "(111)": 0.385}}, "LAK": {"rho_lambda_1e-16_ohm_m2": {"along a": 18.2, "along b": 17.1, "along c": 30.5, "mean": 20.5}, "mean_speed_1e5_m_s": 4.07, "ballistic_conductance_1e15_S_m2": {"(001)": 0.269, "(100)": 0.39, "(010)": 0.412, "(110)": 0.396, "(101)": 0.387, "(011)": 0.373, "(111)": 0.387}}, "HSE06": {"rho_lambda_1e-16_ohm_m2": {"along a": 17.1, "along b": 17.6, "along c": 33.1, "mean": 20.6}, "mean_speed_1e5_m_s": 4.61, "ballistic_conductance_1e15_S_m2": {"(001)": 0.255, "(100)": 0.404, "(010)": 0.404, "(110)": 0.408, "(101)": 0.398, "(011)": 0.364, "(111)": 0.397}}, "r²SCAN with spin–orbit coupling": {"rho_lambda_1e-16_ohm_m2": {"along a": 19.3, "along b": 17.1, "along c": 31.9, "mean": 21.1}, "mean_speed_1e5_m_s": 3.89, "ballistic_conductance_1e15_S_m2": {"(001)": 0.259, "(100)": 0.373, "(010)": 0.407, "(110)": 0.38, "(101)": 0.37, "(011)": 0.368, "(111)": 0.371}}}, "at_0_K": {"Hall_coefficient_1e-10_m3_C": {"r²SCAN": {"equal_mean_free_paths": {"field along a": -3.8, "field along b": 3.65, "field along c": 2.99, "mean": 0.948}, "equal_relaxation_times": {"field along a": -7.94, "field along b": -2.27, "field along c": 0.322, "mean": -3.3}}}, "largest_change_of_a_component_with_finer_meshes_and_sheets_in_r²SCAN": {"equal_mean_free_paths": {"1e-10_m3_C": 0.011, "percent_of_the_largest_component": 0.3}, "equal_relaxation_times": {"1e-10_m3_C": 0.018, "percent_of_the_largest_component": 0.2}}}, "copper_calculated_likewise": {"Hall_coefficient_at_295_K_1e-10_m3_C": {"with_the_phonons'_scattering": {"r²SCAN": -0.399, "PBEsol": -0.389, "RPBE": -0.477}, "equal_mean_free_paths": {"r²SCAN": -0.357, "PBEsol": -0.358, "LAK": -0.35, "HSE06": -0.375}, "equal_relaxation_times": {"r²SCAN": -0.452, "PBEsol": -0.453, "LAK": -0.444, "HSE06": -0.472}}, "transverse_magnetoresistance_at_100_T_nm_percent": {"r²SCAN": 0.027, "PBEsol": 0.027, "LAK": 0.027, "HSE06": 0.028}}, "structure_in_r²SCAN": {"conventional_cell": {"lengths_A": [4.1698, 9.7321, 12.3021], "angles_deg": [90.0, 90.0, 90.0]}, "primitive_vectors_A": [[-2.0849, 4.866, 6.151], [2.0849, -4.866, 6.151], [2.0849, 4.866, -6.151]], "fractional_sites": [["Y", 0.0, 0.0, 0.0], ["Y", 0.3288, 0.3288, 0.0], ["Y", 0.6712, 0.6712, 0.0], ["Rh", 0.5, 0.0, 0.5], ["Rh", 0.7236, 0.5, 0.2236], ["Rh", 0.2764, 0.5, 0.7764], ["Ga", 0.405, 0.1218, 0.2832], ["Ga", 0.8386, 0.1218, 0.7168], ["Ga", 0.1614, 0.8782, 0.2832], ["Ga", 0.595, 0.8782, 0.7168], ["Ga", 0.6985, 0.3297, 0.3688], ["Ga", 0.9609, 0.3297, 0.6312], ["Ga", 0.0391, 0.6703, 0.3688], ["Ga", 0.3015, 0.6703, 0.6312]]}, "notes_on_the_results": {"doubts": ["In HSE06 the program warned of a possible lower state, with a gap or unpaired spins, though true metals can get that warning too. None was searched for.", "The mean Hall coefficient's sign depends on the scattering: r²SCAN's for equal paths is the opposite of that for equal times, and so may be wrong.", "In r²SCAN its bands' parts of the mean Hall coefficient for equal paths nearly cancel, so unequal scattering could change even its sign."]}, "run_times": ["relaxation of the crystal in our DFT code, with no result as it ran out of memory: 2,637 s on 32 vCPUs (Intel Xeon).", "r²SCAN relaxation of the crystal, with a search for lower electronic states, in our DFT code (14 atoms): 169 s on one H100.", "r²SCAN Fermi sheets at 295 K, with their orbits in a magnetic field, in our DFT code, in which at least one calculation stopped for want of memory: 143 s on 16 vCPUs (AMD EPYC).", "r²SCAN Fermi sheets at 295 K, with their orbits in a magnetic field, in our DFT code (14 atoms): 312 s on 16 vCPUs (Intel Xeon).", "r²SCAN Fermi sheets at 0 K, with their orbits in a magnetic field, in our DFT code, 2 runs (14 atoms): 179 to 219 s each on 16 vCPUs (AMD EPYC).", "PBEsol Fermi sheets at 295 K, with their orbits in a magnetic field, in our DFT code, in which at least one calculation stopped for want of memory: 337 s on 16 vCPUs (Intel Xeon).", "PBEsol Fermi sheets at 295 K, with their orbits in a magnetic field, in our DFT code (14 atoms): 115 s on 16 vCPUs (AMD EPYC).", "LAK Fermi sheets at 295 K, with their orbits in a magnetic field, in our DFT code, in which at least one calculation stopped for want of memory: 142 s on 16 vCPUs (AMD EPYC).", "LAK Fermi sheets at 295 K, with their orbits in a magnetic field, in our DFT code (14 atoms): 269 s on 16 vCPUs (Intel Xeon).", "HSE06 Fermi sheets at 295 K, with their orbits in a magnetic field, in our DFT code, in which at least one calculation stopped for want of memory: 645 s on 16 vCPUs (Intel Xeon).", "HSE06 Fermi sheets at 295 K, with their orbits in a magnetic field, in our DFT code (14 atoms): 300 s on 16 vCPUs (AMD EPYC).", "r²SCAN with spin–orbit coupling Fermi sheets at 295 K, with their orbits in a magnetic field, in our DFT code, in which at least one calculation stopped for want of memory, 2 runs: 274 to 359 s each on 16 vCPUs (AMD EPYC, Intel Xeon).", "r²SCAN with spin–orbit coupling Fermi sheets at 295 K, with their orbits in a magnetic field, in our DFT code (14 atoms): 602 s on 32 vCPUs (Intel Xeon).", "r²SCAN Fermi sheets at 295 K, for the sum over their triangles, in our DFT code (14 atoms): 569 s on 16 vCPUs (AMD EPYC).", "PBEsol Fermi sheets at 295 K, for the sum over their triangles, in our DFT code (14 atoms): 190 s on 16 vCPUs (Intel Xeon).", "LAK Fermi sheets at 295 K, for the sum over their triangles, in our DFT code (14 atoms): 408 s on 16 vCPUs (Intel Xeon).", "HSE06 Fermi sheets at 295 K, for the sum over their triangles, in our DFT code (14 atoms): 1,572 s on 16 vCPUs (Intel Xeon).", "r²SCAN with spin–orbit coupling Fermi sheets at 295 K, for the sum over their triangles, in our DFT code, in which at least one calculation stopped for want of memory: 298 s on 16 vCPUs (AMD EPYC).", "r²SCAN with spin–orbit coupling Fermi sheets at 295 K, for the sum over their triangles, in our DFT code (14 atoms): 476 s on 32 vCPUs (Intel Xeon)."]}